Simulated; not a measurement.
{"formula": "Li6NBr3", "space_group": "Ibca", "property": "point defect", "of": {"defect": "Br vacancy", "site": ["Br", "8d", 0.25, 0.2306, 0]}, "method": {"name": "DD-RSH-CAM supercell at one k-point, with the atoms held where r²SCAN left them after a search in PBEsol, and corrected for its size", "program": "VASP 6.6.1, with our DFT code for the band gap and the permittivities, and pydefect 0.10.1 for the correction", "known_error": "Seven anion vacancies' levels were 0.2 eV from measured ones on average."}, "notes": ["Charges from +1 to −1 were calculated, in a supercell of 80 atoms whose images lie 11.4 Å apart. There, at one mean-value k-point, away from Γ, VASP relaxed eight defect structures with PBEsol, and then, with r²SCAN, the best at each charge that the defect held. A relaxation stops, often at its first step in the second functional, once it is predicted to gain under 4 meV more in the first or 8 meV in the second, and that gain is counted. One that runs out of steps may have up to 50 meV left. The size correction (after Kumagai and Oba) uses a static permittivity of 8.0 to 8.2 by axis. Of three sites it is on the one that is lowest at a charge of +1, by 0.07 and 0.08 eV in PBEsol. Its other charges were started only there, and on another site its levels may differ. Of the five sites that Br has, only three were calculated.", "The remaining notes are on the crystal's structure and ground state.", "The gap in r²SCAN is typically 20 to 30% too narrow, by our tests."], "values": {"host_band_gap_eV": 4.94, "stable_charges": [1, 0, -1], "transition_levels": [{"charges": "+1/0", "above_valence_band_eV": 3.37, "below_conduction_band_eV": 1.57}, {"charges": "0/-1", "above_valence_band_eV": 4.02, "below_conduction_band_eV": 0.92}]}, "structure": {"cell": {"a": 11.409, "b": 11.508, "c": 22.569}, "sites": [["Li", "16f", 0.0649, 0.1058, 0.0578], ["Li", "16f", 0.1066, 0.1114, 0.4646], ["Li", "16f", 0.1123, 0.0667, 0.9465], ["Li", "16f", 0.1358, 0.142, 0.2191], ["Li", "16f", 0.1462, 0.1792, 0.8067], ["Li", "16f", 0.1839, 0.1442, 0.6934], ["N", "8a", 0, 0, 0], ["N", "8b", 0.25, 0.25, 0.25], ["Br", "8c", 0.4713, 0, 0.25], ["Br", "8d", 0.25, 0.2306, 0], ["Br", "8e", 0, 0.25, 0.1368], ["Br", "8e", 0, 0.25, 0.3857], ["Br", "16f", 0.231, 0.0102, 0.127]], "relaxed_in": "r²SCAN", "starting_structure": "a calculated one from the Materials Project"}, "ground_state": {"method": "r²SCAN", "program": "our DFT code", "energy_above_hull_meV_per_atom": 8, "magnetic_order": "none"}, "notes_on_the_results": {"notes": ["VASP then ran DD-RSH-CAM on three of the defect's structures and on the perfect cell, with the atoms held. Those are the states that were stable in r²SCAN or might become so, and the hybrid hasn't tested any other charge. The valence-band top is the perfect cell's highest level, moved by r²SCAN's step from its k-point to the true top, and the gap of 4.9 eV is DD-RSH-CAM's by our DFT code. DD-RSH-CAM's share of exact exchange falls from 100% at short range to 31% at long range, which is the inverse of the crystal's electronic permittivity, and is half way between at 0.4 Å.", "As the Fermi level rises through the gap, the defect's charge goes from +1 to 0, then −1. (+1/0) lies 3.37 eV above the valence-band top and 1.57 eV below the conduction-band bottom. (0/−1) lies 4.02 eV above the valence-band top and 0.92 eV below the conduction-band bottom.", "Counting from the valence-band top, the study from r²SCAN's energies, in HSE06's gap of 3.5 eV, has (+1/0) at 2.37 eV; (0/−1) at 3.11 eV. That puts (+1/0) 1.12 eV and (0/−1) 0.38 eV below HSE06's conduction-band bottom.", "At a charge of +1, its 6 nearest Li (at first 2.57 to 2.87 Å away) move about 0.3 Å outwards. At a charge of 0, with one unpaired electron and 45% of the atoms' spin on two Li and three N, its 6 nearest Li (at first 2.57 to 2.87 Å away) move by under 0.05 Å on average. At a charge of −1, its 6 nearest Li (at first 2.57 to 2.87 Å away) move about 0.2 Å inwards."]}, "run_times": {"this_property": ["Our DFT code, r²SCAN DFPT permittivity and Born charges with their ground state (80 atoms, 16 k-points, further k-points of its own for the field's response): 81 s on 16 vCPUs (AMD EPYC).", "Our DFT code, RPA@r²SCAN dielectric matrix at one q-point with its ground state (80 atoms, 1 k-point, 6,181 empty bands, 100 eV screening cutoff): 18 min on 16 vCPUs (AMD EPYC).", "Our DFT code, DD-RSH-CAM single point (80 atoms, 4 k-points): 6.5 min on 32 vCPUs (AMD EPYC).", "Our DFT code, r²SCAN single point (80 atoms, 9 k-points): 12 s on 16 vCPUs (AMD EPYC).", "Our DFT code, HSE06 single point (80 atoms, 4 k-points): 5.3 min on 32 vCPUs (AMD EPYC).", "Our DFT code, r²SCAN single point with band energies (80 atoms, 16 k-points, bands at 4 k-points): 20 s on 16 vCPUs (AMD EPYC).", "Our DFT code, r²SCAN DFPT Γ-point phonons, permittivity and Born charges with their ground state (80 atoms, 16 k-points, further k-points of its own for the field's response): 9.6 min on 16 vCPUs (AMD EPYC).", "pydefect, finite-size charge corrections, 9 runs: 2 to 3 s each on 4 vCPUs (AMD EPYC), summing to 21 s.", "Its runs, timed or not, include those on the perfect crystal, and the semilocal search for the defect's structures."]}}